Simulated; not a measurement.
{"formula": "Ca2SnSe4", "space_group": "Cmmm", "property": "relaxed structure and formation energy", "method": {"name": "r²SCAN+rVV10", "program": "dft", "known_error": "On compounds with a large volume per atom in our tests, it missed measured formation enthalpies by 0.06 eV per atom and volumes by 1.7% on average. Its competing phases and elements may have used any of our builds. Put on one zero, their energies agreed within 0.13 meV per atom in nine of ten, but about one magnetic run in fifty ended in another state."}, "notes": ["A learned potential took the relaxation's first steps, and DFT finished it. No distortion of lower symmetry was looked for, except any that an order of spins or orbitals brings, so the crystal may be unstable against one.", "The values with spin–orbit coupling rest on a further run, with no atom moved. All the others leave it out.", "The hull is built from a list of measured and predicted phases of these elements, in the same method. Most of those were relaxed by a learned potential and then loosely by DFT, which in a few left the potential's cell as it was.", "A label such as Se1 counts that element's sites, in the structure's order.", "The formation energy is relative to fcc Ca, grey Sn and trigonal Se."], "caution": "Some of these results are doubtful; see the notes after them.", "values": {"formation_energy_eV_per_atom": -1.474, "energy_above_hull_meV_per_atom": 51, "cohesive_energy_eV_per_atom": 4.15, "band_gap_eV": 0.7, "gap_is_direct": true, "least_direct_gap_eV": 0.7, "density_g_per_cm3": 4.33, "volume_Å3_per_atom": 28.17, "magnetic_order": "none", "formation_energy_with_spin_orbit_eV_per_atom": -1.472, "band_gap_with_spin_orbit_eV": 0.64, "least_direct_gap_with_spin_orbit_eV": 0.64, "dimensions_of_bonding": 3, "is_polar": false, "nearest_neighbours_Å": {"Sn–Se": 2.74, "Ca–Se": 2.91}, "neighbours": {"Ca": "6 Se (4 at 2.91 and 2 at 2.94 Å) [CaSe₆ octahedron, angles 83 to 97°]", "Sn": "6 Se (2 at 2.74 and 4 at 2.75 Å) [SnSe₆ octahedron, angles 87 to 93°]", "Se1": "2 Sn at 2.75 Å and 2 Ca at 2.94 Å", "Se2": "1 Sn at 2.74 Å and 4 Ca at 2.91 Å"}, "lowest_mixture_of_other_formulas": [{"formula": "CaSe", "space_group": "Fm-3m", "share_of_atoms": 0.571, "formation_energy_eV_per_atom": -2.337, "structure_is_from": "the Materials Project"}, {"formula": "SnSe2", "space_group": "P-3m1", "share_of_atoms": 0.429, "formation_energy_eV_per_atom": -0.443, "structure_is_from": "the Materials Project"}], "energy_above_that_mixture_meV_per_atom": 51}, "structure": {"cell": {"a": 8.406, "b": 11.722, "c": 4.003}, "sites": [["Ca", "4e", 0.25, 0.25, 0], ["Sn", "2c", 0.5, 0, 0.5], ["Se", "4g", 0.275, 0, 0], ["Se", "4j", 0, 0.2662, 0.5]], "relaxed_in": "r²SCAN+rVV10", "before_relaxation": {"source": "a calculated one, made by putting other elements into a structure from the Materials Project or the Crystallography Open Database and relaxing it with the learned potential PET-OMat", "space_group": "Cmmm", "cell": {"a": 8.549, "b": 11.881, "c": 4.056}, "sites": [["Ca", "4e", 0.25, 0.25, 0], ["Sn", "2c", 0.5, 0, 0.5], ["Se", "4g", 0.2771, 0, 0], ["Se", "4j", 0, 0.2667, 0.5]]}}, "notes_on_the_results": {"notes": ["Through its 6 Se, Ca shares edges with 4 Ca and 4 Sn, and corners with 6 Ca (Ca–Se–Ca 172 to 173°). Through its 6 Se, Sn shares edges with 8 Ca and 2 Sn.", "Another structure of this formula, one built by analogy with a form of Ca₂SiSe₄, in space group Pnma, lies 14 meV per atom below the crystal. That structure has a formation energy of −1.488 eV per atom and 30.0 Å³ per atom, and is listed with 28 atoms in its primitive cell. On its own mesh of k-points, that structure's gap is 2.1 eV in r²SCAN+rVV10.", "No moments survive from a start with parallel spins.", "The band gap is direct, at Γ.", "At its size, the gap in r²SCAN+rVV10 is typically 20 to 40% too narrow, by our tests, and can be under half the real one."]}, "run_times": {"relaxation_and_ground_state": ["The learned potential PET-MAD, first guess at the structure, which DFT may not use (7 atoms): 9 s on 4 vCPUs (Intel Xeon).", "r²SCAN+rVV10 single point, 3 runs (7 atoms): from 3 s (54 k-points) to 17 s (54 k-points, spin-polarised) on 4 vCPUs, summing to 33 s.", "r²SCAN+rVV10 relaxation (7 atoms, 96 k-points, 5 steps): 9 s on 4 vCPUs (AMD EPYC 9R45).", "r²SCAN+rVV10 single point with band energies, 2 runs (7 atoms, 120 k-points): 6 s (bands at 4 k-points) and 18 s (bands at 124 k-points) on 4 vCPUs (Intel Xeon 6975P-C).", "r²SCAN+rVV10+SOC single point with band energies (7 atoms, 54 k-points, bands at 10 k-points): 35 s on 4 vCPUs (Intel Xeon Platinum 8375C).", "Together these used 7.3 vCPU-minutes."]}}